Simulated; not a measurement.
{"formula": "Nb3CrRu2", "space_group": "Cmmm", "property": "Mössbauer parameters", "of": {"nucleus": "99Ru"}, "method": {"name": "r²SCAN", "program": "dft", "known_error": "In our tests its isomer shifts missed 11 measured ones by 0.06 mm/s on average, of a range of 1.9."}, "notes": ["The parameters are for atoms at rest. Velocities are for the γ ray of 89.4 keV. The coupling is eQVzz, for the excited level's tabulated quadrupole moment Q of +231 mb (Stone, IAEA, INDC(NDS)-0833, 2021). A site's number counts its element's sites in the structure's order.", "The isomer shift is against Ru metal, from the density at the nucleus by a straight line that is fitted to the measured shifts of 11 sites. Four of those are complex ions, which we calculated in salts of our own choice. We haven't compared this nucleus's calculated couplings with measured ones.", "The remaining notes are on the crystal's structure and ground state.", "r²SCAN puts the magnetic metals Cr, Fe and Co too low in energy beside many of their compounds, so one that has been made can seem unstable, most of all where that element is among its competing phases."], "structure": {"cell": {"a": 4.422, "b": 13.256, "c": 6.294}, "sites": [["Nb", "4k", 0, 0, 0.2433], ["Nb", "8n", 0, 0.3302, 0.2403], ["Cr", "4i", 0, 0.1658, 0], ["Ru", "2b", 0.5, 0, 0], ["Ru", "2c", 0.5, 0, 0.5], ["Ru", "4j", 0, 0.1655, 0.5]], "relaxed_in": "r²SCAN", "starting_structure": "a calculated one from the Alexandria database"}, "values": {"sites": {"Ru1": {"isomer_shift_mm_per_s": 0.19, "quadrupole_coupling_mm_per_s": 0.36, "Vzz_1e21_V_per_m2": 4.63, "asymmetry": 0.12, "Vzz_axis": "along c"}, "Ru2": {"isomer_shift_mm_per_s": -0.04, "quadrupole_coupling_mm_per_s": 0.21, "Vzz_1e21_V_per_m2": 2.68, "asymmetry": 0.01, "Vzz_axis": "along c"}, "Ru3": {"isomer_shift_mm_per_s": 0.05, "quadrupole_coupling_mm_per_s": -0.27, "Vzz_1e21_V_per_m2": -3.53, "asymmetry": 0.14, "Vzz_axis": "along c"}}, "mean_isomer_shift_mm_per_s": 0.07}, "ground_state": {"method": "r²SCAN", "program": "dft", "energy_above_hull_meV_per_atom": 42, "magnetic_order": "none"}, "notes_on_the_results": {"notes": ["At Ru2, a coarser mesh of k-points changes the quadrupole coupling by 0.01 mm/s.", "By Löwdin's projections, Ru1's d orbitals hold 7.26 electrons, and dxy + dx²−y² − (dxz + dyz)/2 − dz² is −0.03, with z along the axis of Vzz; Ru2's d orbitals hold 7.34 electrons, and dxy + dx²−y² − (dxz + dyz)/2 − dz² is +0.04, with z along the axis of Vzz; Ru3's d orbitals hold 7.30 electrons, and dxy + dx²−y² − (dxz + dyz)/2 − dz² is +0.03, with z along the axis of Vzz. These counts move charge from anions to cations, so they compare only between sites with like neighbours, and to about 0.03 electron. A positive imbalance makes Vzz more positive, but uneven p orbitals, which aren't counted, often outweigh it."]}, "run_times": {"this_property": ["r²SCAN single point with electric field gradients (12 atoms, 1,050 k-points): 18 s on 16 vCPUs (AMD EPYC).", "r²SCAN single point with electric field gradients (12 atoms, 480 k-points): 33 s on 4 vCPUs (AMD EPYC).", "r²SCAN single point (12 atoms, 480 k-points): 30 s on 4 vCPUs (AMD EPYC).", "Together these used 9.0 vCPU-minutes."]}}